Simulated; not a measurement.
{"material": "amorphous SiO₂/largely crystalline HfO₂ with an oxide layer of 75% Al and 25% Lu", "family": "dipole layers between amorphous silica and largely crystalline hafnia", "design": {"dopant": "Al", "codopant": "Lu", "share": 25}, "added_cations_1e14_per_cm2": {"Al": 5.44, "Lu": 1.81}, "method": "Learned potentials made this structure. NEP89 quenched the two films, and PET-MAD relaxed them, and then, with every mass set to 25 u, melted the middle of the stack at 5000 K, held it at 3200 K for 4.5 ps, cooled it to 1400 K in 9 ps and then to 100 K, and relaxed it. r²SCAN at 500 eV (PAW, Γ point, dipole correction) then relaxed it for up to 12 steps, towards 0.12 eV/Å. Atoms tagged 0 stayed where the potentials put them, and those tagged 2 moved as one body. The undoped stacks' and crystalline oxides' values were calculated beforehand in the DFT code, with the same PAW files. A threshold shift is the vacuum step of a blank, which is the same stack with a layer of HfO₂, less this stack's.", "check_against_measurements": "This method missed its check: for six elements, differences between mean shifts were 0.32 V off, where 0.25 was allowed and predicting no change gives 0.44. That supports a large change's direction, and not its size. The other quantities are unchecked. Measured with Al alone, in other stacks: +40 mV for each 10¹⁴/cm² (Suarez-Segovia et al., IEEE Electron Device Letters), and +0.12 V for 0.56 nm of its oxide (Zheng et al., IEEE Transactions on Electron Devices, 2022). No measured shift was compared for Lu.", "limits": "There is no silicon channel, gate metal or fixed charge, and the layer was put at the interface by hand. The potentials have no explicit long-range electrostatics. PET-MAD's energies favour large dipoles more than r²SCAN's do, so it probably exaggerates differences between layers. The slab's free faces can set its gap. The melt's height is fixed by an assumed volume for each oxide, which the added thickness mostly repeats.", "note": "This is one small glass. Its step scatters from glass to glass by 0.6 to 1.2 V, depending on the layer, so only the mean of many is a prediction. A state's shares are as the DFT code divides it among the atoms, and another division would give other shares.", "zero_of_the_shifts": "The blank only adds HfO₂ to HfO₂, which should shift nothing, yet its vacuum step lies 0.26 ± 0.05 V from that of the stack with no layer, for an unknown cause. So the zero of these shifts is unsure by about that much, and those from the blank were mostly more negative than the measured ones. This layer's mean shift is negative from the blank and positive from the stack with no layer, so the calculation doesn't show which way it moves a threshold.", "threshold_shift_of_all_cells_V": {"mean": -0.041, "standard_error": 0.077, "cells": 127, "mean_from_the_stack_with_no_layer": 0.223}, "left_out_of_the_mean_because": "the gap was under 0.2 eV", "r2SCAN": {"vacuum_step_hafnia_less_silica_eV": -2.985, "slab_gap_eV": 0.049, "highest_filled_state_shares": {"Si": 0.04, "O": 0.95, "Hf": 0.0, "Al": 0.0, "Lu": 0.0}, "lowest_empty_state_shares": {"Si": 0.0, "O": 0.45, "Hf": 0.55, "Al": 0.0, "Lu": 0.0}, "threshold_shift_V": 1.445, "largest_force_left_eV_per_angstrom": 0.115, "dopants": {"Al": {"effective_coordination_number": 4.46, "oxygen_bond_angstrom": 1.816, "share_of_its_oxygens_on_Si": 0.46, "share_of_its_oxygens_on_Hf": 0.71}, "Lu": {"effective_coordination_number": 5.36, "oxygen_bond_angstrom": 2.207, "share_of_its_oxygens_on_Si": 0.4, "share_of_its_oxygens_on_Hf": 0.7}}, "Si_O_Si_bridges": 40, "oxygens_on_one_Si": 16, "O_O_bonds": 0}, "structure_from_the_learned_potentials": {"cell_angstrom": [10.5, 10.5, 29.0], "elements": "Si O Si O O O O Si Si Si O Si Si O O O O O Si O O O Si Si O O Si O O Si Si O Si O O O O O Si O O Si O O O O O Si Si O O O O Si Si O O O O O O Si Si O O O O Si O Si O O O Hf Hf O Hf Hf O Hf Hf O O O O O O O O O Hf Hf Hf O O O O O O O Hf Hf Hf Hf O O O O Hf O O O Hf O O Hf O O O O O Hf O O O O O Hf O O O O Hf O Hf Hf Hf Hf O O O O O Hf O Al O O O Al Al O Lu O O Lu O O O Al Al O Al O", "tags": "11111001000011011001110101010110000100111000010100101100000111001011101122211121121121111122211112121112121211111212221211212212111211111211122111111111111111111111", "positions_angstrom": [[6.391, 6.758, 9.819], [4.731, 6.867, 14.397], [1.878, 4.104, 10.778], [4.236, 0.792, 11.863], [7.515, 0.728, 10.177], [4.228, 0.771, 6.151], [3.615, 0.023, 8.506], [9.547, 4.182, 12.013], [8.544, 1.323, 6.267], [1.654, 8.799, 6.772], [7.317, 7.693, 6.249], [6.32, 3.353, 6.304], [7.241, 5.747, 12.508], [6.324, 2.915, 10.548], [10.498, 6.438, 8.693], [6.875, 4.818, 13.78], [6.437, 5.731, 11.104], [3.289, 8.769, 6.602], [4.272, 9.977, 7.121], [8.773, 7.708, 17.4], [0.561, 9.24, 12.307], [10.081, 7.992, 15.112], [1.027, 1.058, 5.983], [5.424, 3.045, 9.213], [3.034, 5.487, 8.168], [4.426, 2.663, 13.728], [7.544, 6.204, 6.891], [8.778, 5.596, 12.049], [8.376, 9.32, 8.132], [7.201, 8.703, 11.938], [7.513, 2.052, 11.155], [3.107, 3.1, 7.278], [0.102, 6.146, 7.113], [7.594, 2.522, 5.719], [7.888, 10.376, 5.852], [4.096, 2.244, 9.63], [9.104, 5.886, 6.584], [1.35, 9.315, 8.313], [3.272, 1.595, 10.875], [9.817, 10.34, 10.046], [0.508, 1.18, 17.076], [2.081, 4.222, 7.813], [1.308, 1.248, 7.588], [0.946, 4.78, 6.805], [2.177, 1.953, 5.205], [2.507, 2.844, 11.605], [8.712, 1.345, 7.912], [9.568, 6.886, 16.157], [7.343, 9.203, 6.852], [6.665, 4.953, 6.311], [7.0, 8.191, 10.441], [1.139, 9.95, 5.724], [6.09, 9.502, 12.861], [3.929, 5.658, 9.463], [8.544, 0.18, 9.036], [5.803, 9.532, 7.243], [6.145, 2.661, 7.782], [0.892, 7.412, 6.463], [7.179, 6.339, 8.47], [0.559, 4.486, 11.614], [1.497, 3.7, 9.256], [9.989, 10.254, 11.648], [2.012, 0.276, 8.7], [4.918, 3.121, 5.467], [3.001, 5.301, 10.757], [10.025, 1.533, 5.623], [2.002, 0.752, 10.243], [3.576, 7.674, 15.305], [5.119, 4.608, 9.159], [3.613, 2.255, 5.978], [4.791, 7.033, 9.59], [2.193, 7.799, 14.53], [2.045, 9.613, 21.946], [9.051, 7.942, 23.077], [0.312, 5.505, 21.468], [4.249, 8.574, 19.487], [9.115, 2.615, 20.829], [7.708, 10.475, 14.491], [9.061, 4.516, 21.974], [3.749, 3.109, 18.095], [5.48, 6.841, 19.0], [7.302, 6.697, 23.205], [6.058, 7.215, 17.123], [7.011, 0.824, 20.608], [5.549, 1.55, 22.651], [5.668, 9.972, 17.577], [7.189, 5.834, 19.49], [8.788, 5.697, 15.446], [3.742, 3.912, 16.126], [7.125, 8.662, 19.213], [3.792, 0.214, 22.484], [7.293, 0.214, 22.495], [5.549, 7.95, 23.07], [0.304, 1.165, 20.643], [3.757, 3.54, 20.345], [3.768, 1.404, 16.665], [7.087, 8.665, 15.185], [3.804, 9.136, 23.787], [8.52, 2.22, 18.855], [9.052, 1.546, 22.667], [10.473, 1.931, 14.2], [0.832, 9.266, 14.24], [5.59, 10.105, 19.567], [3.812, 5.509, 21.467], [3.603, 6.136, 19.542], [2.051, 1.55, 22.649], [7.0, 3.94, 16.348], [2.04, 7.043, 21.27], [7.266, 3.969, 18.362], [4.17, 0.804, 20.598], [2.326, 1.827, 19.053], [9.119, 4.549, 18.14], [1.953, 2.647, 20.88], [5.562, 4.522, 21.964], [0.371, 6.204, 16.904], [0.291, 0.212, 22.494], [5.542, 7.042, 21.264], [3.801, 6.695, 23.208], [8.787, 3.061, 11.104], [0.297, 9.132, 23.795], [1.755, 0.692, 14.4], [9.077, 1.223, 17.256], [7.291, 9.135, 23.795], [0.628, 8.861, 19.89], [2.061, 4.52, 21.965], [0.302, 6.691, 23.214], [7.297, 3.523, 20.548], [7.317, 5.506, 21.466], [0.382, 6.335, 19.509], [7.062, 7.352, 12.941], [7.098, 1.548, 12.676], [5.551, 9.615, 21.935], [3.043, 2.253, 14.944], [9.729, 0.059, 14.663], [1.067, 0.159, 18.704], [9.256, 8.244, 19.379], [5.521, 2.575, 20.9], [2.048, 7.945, 23.075], [1.381, 3.372, 14.81], [5.55, 2.334, 18.798], [0.289, 3.701, 20.292], [9.054, 7.039, 21.269], [9.045, 9.609, 21.949], [2.285, 7.76, 19.295], [1.824, 4.272, 17.894], [4.856, 0.099, 16.191], [4.349, 9.118, 15.296], [3.394, 6.682, 16.564], [9.44, 3.662, 13.563], [7.114, 8.718, 17.084], [0.255, 5.013, 18.337], [10.148, 1.203, 12.356], [1.944, 5.144, 15.972], [9.512, 10.13, 18.587], [8.807, 2.307, 15.448], [5.438, 5.344, 15.97], [8.53, 9.575, 12.286], [5.811, 0.726, 14.812], [5.252, 4.828, 18.126], [5.799, 8.228, 14.114], [8.186, 4.102, 14.949], [7.842, 10.385, 16.534], [5.351, 1.328, 13.104], [2.156, 9.226, 17.918]]}, "structure_after_r2SCAN": {"cell_angstrom": [10.5, 10.5, 29.0], "elements": "Si O Si O O O O Si Si Si O Si Si O O O O O Si O O O Si Si O O Si O O Si Si O Si O O O O O Si O O Si O O O O O Si Si O O O O Si Si O O O O O O Si Si O O O O Si O Si O O O Hf Hf O Hf Hf O Hf Hf O O O O O O O O O Hf Hf Hf O O O O O O O Hf Hf Hf Hf O O O O Hf O O O Hf O O Hf O O O O O Hf O O O O O Hf O O O O Hf O Hf Hf Hf Hf O O O O O Hf O Al O O O Al Al O Lu O O Lu O O O Al Al O Al O", "tags": "11111001000011011001110101010110000100111000010100101100000111001011101122211121121121111122211112121112121211111212221211212212111211111211122111111111111111111111", "positions_angstrom": [[6.373, 6.846, 9.751], [4.695, 7.143, 14.445], [1.914, 4.172, 10.737], [4.235, 0.905, 11.895], [7.57, 0.78, 10.185], [4.228, 0.771, 6.151], [3.615, 0.023, 8.506], [9.551, 4.424, 11.74], [8.544, 1.323, 6.267], [1.654, 8.799, 6.772], [7.317, 7.693, 6.249], [6.32, 3.353, 6.304], [7.257, 5.926, 12.387], [6.312, 2.924, 10.533], [10.498, 6.438, 8.693], [6.954, 5.02, 13.683], [6.378, 5.837, 11.052], [3.289, 8.769, 6.602], [4.272, 9.977, 7.121], [8.95, 7.923, 17.162], [0.685, 9.449, 12.28], [10.122, 8.326, 14.89], [1.027, 1.058, 5.983], [5.411, 3.079, 9.19], [3.034, 5.487, 8.168], [4.696, 2.968, 13.474], [7.544, 6.204, 6.891], [8.775, 5.831, 11.85], [8.376, 9.32, 8.132], [7.239, 8.835, 11.815], [7.627, 2.187, 11.036], [3.107, 3.1, 7.278], [0.102, 6.146, 7.113], [7.594, 2.522, 5.719], [7.888, 10.376, 5.852], [4.071, 2.311, 9.644], [9.104, 5.886, 6.584], [1.35, 9.315, 8.313], [3.246, 1.656, 10.876], [9.862, 10.341, 9.968], [0.804, 1.27, 16.783], [2.081, 4.222, 7.813], [1.308, 1.248, 7.588], [0.946, 4.78, 6.805], [2.177, 1.953, 5.205], [2.441, 2.889, 11.638], [8.712, 1.345, 7.912], [9.694, 7.141, 15.886], [7.343, 9.203, 6.852], [6.665, 4.953, 6.311], [6.989, 8.293, 10.345], [1.139, 9.95, 5.724], [6.153, 9.698, 12.695], [3.954, 5.695, 9.423], [8.544, 0.18, 9.036], [5.803, 9.532, 7.243], [6.145, 2.661, 7.782], [0.892, 7.412, 6.463], [7.179, 6.339, 8.47], [0.596, 4.683, 11.501], [1.549, 3.665, 9.26], [10.072, 10.364, 11.553], [2.012, 0.276, 8.7], [4.918, 3.121, 5.467], [3.084, 5.311, 10.754], [10.025, 1.533, 5.623], [2.012, 0.771, 10.247], [3.639, 8.046, 15.418], [5.146, 4.645, 9.127], [3.613, 2.255, 5.978], [4.777, 7.097, 9.513], [2.243, 8.051, 14.634], [2.292, 9.786, 21.618], [9.298, 8.115, 22.748], [0.559, 5.678, 21.14], [4.478, 8.723, 19.188], [9.361, 2.777, 20.493], [7.848, 10.604, 14.232], [9.308, 4.689, 21.646], [3.953, 3.406, 17.767], [5.704, 7.005, 18.684], [7.549, 6.87, 22.876], [6.257, 7.421, 16.832], [7.249, 0.999, 20.286], [5.796, 1.722, 22.323], [5.834, 10.213, 17.312], [7.406, 6.001, 19.178], [8.871, 5.978, 15.181], [3.938, 4.292, 15.775], [7.326, 8.861, 18.904], [4.039, 0.387, 22.155], [7.54, 0.386, 22.167], [5.796, 8.123, 22.742], [0.562, 1.331, 20.329], [3.999, 3.732, 20.042], [3.955, 1.779, 16.337], [7.158, 8.868, 14.975], [4.051, 9.309, 23.458], [8.778, 2.394, 18.528], [9.299, 1.719, 22.339], [10.652, 2.257, 13.904], [0.978, 9.603, 14.182], [5.803, 10.273, 19.289], [4.059, 5.681, 21.139], [3.856, 6.259, 19.241], [2.298, 1.723, 22.321], [7.208, 4.035, 16.081], [2.287, 7.216, 20.942], [7.495, 4.123, 18.069], [4.391, 0.986, 20.276], [2.57, 2.067, 18.738], [9.326, 4.749, 17.857], [2.199, 2.834, 20.573], [5.809, 4.695, 21.636], [0.515, 6.425, 16.56], [0.538, 0.385, 22.166], [5.789, 7.215, 20.936], [4.048, 6.868, 22.879], [8.813, 3.281, 10.844], [0.544, 9.305, 23.467], [1.91, 1.039, 14.149], [9.367, 1.378, 16.938], [7.538, 9.308, 23.467], [0.931, 8.988, 19.481], [2.308, 4.693, 21.637], [0.549, 6.864, 22.885], [7.546, 3.688, 20.245], [7.564, 5.679, 21.138], [0.642, 6.474, 19.188], [7.023, 7.512, 12.834], [7.293, 1.702, 12.583], [5.798, 9.788, 21.606], [3.222, 2.616, 14.593], [9.872, 0.425, 14.519], [1.353, 0.358, 18.424], [9.509, 8.473, 19.094], [5.758, 2.758, 20.573], [2.295, 8.118, 22.747], [1.564, 3.752, 14.466], [5.764, 2.555, 18.492], [0.531, 3.859, 19.978], [9.301, 7.212, 20.94], [9.292, 9.782, 21.621], [2.574, 7.891, 18.831], [2.031, 4.509, 17.515], [5.016, 0.427, 15.981], [4.436, 9.445, 15.136], [3.424, 7.154, 16.757], [9.443, 3.862, 13.28], [7.289, 8.947, 16.849], [0.462, 5.212, 17.978], [10.138, 1.365, 12.143], [2.163, 5.512, 15.599], [9.76, 10.333, 18.343], [9.286, 2.762, 15.386], [5.747, 5.521, 15.637], [8.616, 9.638, 12.221], [6.005, 0.95, 14.613], [5.492, 5.025, 17.784], [5.778, 8.479, 13.994], [8.415, 4.314, 14.761], [8.047, 10.58, 16.283], [5.515, 1.542, 12.919], [2.497, 9.514, 17.574]]}, "run_times": ["melt and quench of 2 cells with the learned potential PET-MAD, 64 runs (164 atoms): 2,126 to 6,002 s each on 4 vCPUs (AMD EPYC, Intel Xeon).", "r²SCAN relaxation, 128 runs (164 atoms): 113 to 1,000 s each on 16 vCPUs (AMD EPYC, Intel Xeon).", "HSE06 single point, 4 runs (164 atoms): 379 to 558 s each on 16 vCPUs (AMD EPYC)."]}